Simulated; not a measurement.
{"formula": "Rb3Zr2P5S18", "space_group": "Cc", "property": "band gap", "method": {"name": "HSE06, without phonons or spin–orbit coupling, but for the values that name the coupling", "program": "dft", "known_error": "In our tests on 150 semiconductors to which it gave 1 to 4 eV, HSE06 missed the measured gap by 0.3 eV on average, and was up to about 1 eV too narrow in ionic ones."}, "notes": ["Coordinates of k are in the reciprocal axes of the conventional cell."], "structure": {"cell": {"a": 9.371, "b": 9.674, "c": 33.649, "beta": 95.98}, "sites": [["Rb", "4a", 0, 0.1003, 0], ["Rb", "4a", 0.0302, 0.4215, 0.2056], ["Rb", "4a", 0.4466, 0.1067, 0.8887], ["Zr", "4a", 0.0959, 0.058, 0.7896], ["Zr", "4a", 0.4772, 0.2992, 0.0973], ["P", "4a", 0.0636, 0.2144, 0.8757], ["P", "4a", 0.0677, 0.1305, 0.6931], ["P", "4a", 0.1029, 0.2729, 0.5113], ["P", "4a", 0.1797, 0.4666, 0.0786], ["P", "4a", 0.2709, 0.2265, 0.3088], ["S", "4a", 0.0542, 0.2176, 0.3027], ["S", "4a", 0.0715, 0.0082, 0.8655], ["S", "4a", 0.1394, 0.2899, 0.9278], ["S", "4a", 0.1509, 0.2931, 0.8277], ["S", "4a", 0.1446, 0.5077, 0.0161], ["S", "4a", 0.163, 0.2215, 0.4589], ["S", "4a", 0.1802, 0.2382, 0.7386], ["S", "4a", 0.1867, 0.2595, 0.0848], ["S", "4a", 0.1869, 0.1031, 0.6463], ["S", "4a", 0.2061, 0.1711, 0.5587], ["S", "4a", 0.3247, 0.3925, 0.277], ["S", "4a", 0.3357, 0.2397, 0.371], ["S", "4a", 0.3507, 0.0434, 0.2903], ["S", "4a", 0.3761, 0.4535, 0.5978], ["S", "4a", 0.3906, 0.2639, 0.1697], ["S", "4a", 0.3947, 0.2479, 0.0216], ["S", "4a", 0.5209, 0.4481, 0.7192], ["S", "4a", 0.5183, 0.0367, 0.1089]], "relaxed_in": "r²SCAN+rVV10", "starting_structure": "a measured one from the Crystallography Open Database"}, "values": {"band_gap_eV": 2.9, "gap_type": "direct", "valence_top_at": "zone-boundary point k = (0.5, 0.5, −0.5)", "conduction_bottom_at": "zone-boundary point k = (0.5, 0.5, −0.5)", "least_direct_gap_eV": 2.9, "band_gap_with_spin_orbit_eV": 2.9}, "ground_state": {"method": "r²SCAN+rVV10", "program": "dft", "energy_above_hull_meV_per_atom": 0, "band_gap_eV": 2.21, "magnetic_order": "none"}, "notes_on_the_results": {"notes": ["The valence bands are as high at the zone-boundary point k = (0, 1, 0), to within 0.01 eV.", "Spin–orbit coupling doesn't change the gap in r²SCAN on this structure, and so is taken not to change HSE06's."]}, "run_times": {"this_property": ["HSE06 single point with band energies (56 atoms, 9 k-points, bands at 5 k-points): 2.2 min on 32 vCPUs (AMD EPYC).", "r²SCAN single point, 2 runs (56 atoms): 19 s (15 k-points) and 32 s (32 k-points) on 16 vCPUs (AMD EPYC).", "r²SCAN single point with band energies, 2 runs (56 atoms, 15 k-points): 43 s (bands at 26 k-points) and 58 s (bands at 27 k-points) on 16 vCPUs (AMD EPYC).", "r²SCAN+SOC single point with band energies (56 atoms, 15 k-points, with a search for the band edges over many further k-points): 10 min on 16 vCPUs (AMD EPYC).", "Together these used 4.5 vCPU-hours.", "Of these, the runs added for a study of the band edges with spin–orbit coupling (methods run: r²SCAN, r²SCAN+SOC) used 3.4 vCPU-hours.", "A calculation may also rest on runs that weren't added for it."]}}